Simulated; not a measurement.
{"formula": "LiIrAg2H6", "space_group": "P-3m1", "property": "refractive index and optical absorption", "method": {"name": "r²SCAN by independent particles, moved to HSE06's gap, without excitons, local fields, phonons or spin–orbit coupling", "program": "dft", "known_error": "In our tests on 54 crystals with direct gaps over 1.2 eV, it missed the refractive index measured below the gap by 3% on average, while Abbe numbers were about a quarter too high, and absorption near the edge was often only half the measured."}, "notes": ["If p, d or f levels of Ir form a band edge, spin–orbit coupling mixes them, which can brighten a weak or forbidden transition, though not one that parity forbids, and can shrink the spread between polarisations.", "The onsets share the error of HSE06's gap. In our tests on nine compounds of Pd, Pt or Ir without moments, none an oxide, fluoride or chloride, HSE06 missed the measured gap by 0.3 eV on average, either way.", "The remaining notes are on the crystal's structure and ground state.", "The gap in r²SCAN is typically 20 to 30% too narrow, by our tests."], "caution": "Some of these results are doubtful; see the notes after them.", "values": {"refractive_index_at_long_wavelengths": 2.06, "electronic_permittivity": 4.23, "refractive_index_at_589_nm": 2.13, "refractive_index_at_589_nm_by_polarisation": {"across c": 2.22, "along c": 1.93}, "birefringence_at_long_wavelengths": 0.246, "birefringence_at_589_nm": 0.288, "abbe_number": null, "onset_of_direct_absorption_at_1_per_μm_eV": 3.98, "onset_above_band_gap_eV": 1.49, "onset_of_direct_absorption_at_10_per_μm_eV": 4.52, "direct_absorption_at_589_nm_per_μm": 0, "efficiency_of_an_ideal_solar_cell_0.5_μm_thick_by_direct_absorption_percent": 0.0}, "structure": {"cell": {"a": 5.196, "c": 5.23}, "sites": [["Li", "1a", 0, 0, 0], ["Ir", "1b", 0, 0, 0.5], ["Ag", "2d", "1/3", "2/3", 0.4626], ["H", "6i", 0.1423, 0.8577, 0.2918]], "relaxed_in": "r²SCAN", "starting_structure": "a calculated one from the Alexandria database"}, "ground_state": {"method": "r²SCAN", "program": "dft", "energy_above_hull_meV_per_atom": 74, "magnetic_order": "none"}, "notes_on_the_results": {"notes": ["Every transition is moved up by 1.06 eV, which makes the least direct gap 3.91 eV, as in HSE06. The band gap in HSE06 is 2.48 eV, and without phonons nothing is absorbed between the two.", "The transition across r²SCAN's least direct gap, at L, is forbidden or nearly so: its Kane energy 2|p|²/m is under 0.01 eV. The first transition at that point whose mean Kane energy is 1 eV or more lies 0.79 eV higher.", "Some polarisation reaches 1 per μm at 3.96 eV, and at 4.22 eV all of them do, a spread of 0.27 eV. By axis, it is first reached at 3.96 eV across c and 4.22 eV along c.", "Up to 11 eV, the mean ε₂, smoothed by 0.1 eV, has 5 peaks, of which the lowest in energy and the most prominent are 4.4 at 5.0 eV, 5.2 at 6.2 eV, 5.5 at 7.4 eV and 4.5 at 10.0 eV.", "The mean index rises by 0.0537 from 656 to 486 nm, for an Abbe number of 21.0, which doesn't count, since with phonons the crystal would absorb some of that light across its indirect gap.", "Sunlight (AM1.5G) offers 6.4 mA/cm² above the band gap of 2.48 eV, of which a film 500 nm thick on a mirror, with no reflection at its front, absorbs 0.0 by direct transitions. With only the radiative loss of a perfect absorber with that gap, a film's efficiency would be 0.0%. With so indirect a gap a real film also absorbs with a phonon's help, as silicon does, and could be far more efficient.", "Spin–orbit coupling, which is left out, narrows the least direct gap by 0.20 eV, and may move the onsets by as much."]}, "run_times": {"this_property": ["HSE06 single point with band energies (10 atoms, 5×5×5 k-mesh, bands at 2 k-points): 12 s on 16 vCPUs (Intel Xeon).", "r²SCAN single point with independent-particle optics (10 atoms, 144 k-points, 66 bands, k·p interpolation between the k-points): 25 s on 4 vCPUs (Intel Xeon).", "r²SCAN single point with independent-particle optics (10 atoms, 144 k-points, 1 k-point for the optics, 21 empty bands): 9 s on 4 vCPUs (Intel Xeon).", "Together these used 5.5 vCPU-minutes."]}}